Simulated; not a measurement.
{"formula": "Sc2VCo3", "space_group": "R-3m", "property": "phonon-limited electrical resistivity", "method": {"name": "Harmonic phonons and their coupling to the electrons by linear response in r²SCAN, without spin–orbit coupling, and then the Boltzmann equation, whose result our own script scales to the converged plasma energy", "program": "dft", "known_error": "In our tests it gave 0.35 to 1.6 times the measured resistivities of 37 compounds, and typically 0.85 times."}, "notes": ["The mesh of phonons stands for a supercell 11 Å wide. The electrons' smearing of 0.4 eV, with which the phonons were calculated, can hide a weak charge-density wave. For the sums over the Fermi surface, the phonons and their coupling were interpolated onto a much denser mesh.", "The resistivity that is given without an axis is the inverse of the conductivity's mean over directions, the mean free path is a mean too, and the plasma energy a root mean square.", "In our tests on 20 superconductors, λ in r²SCAN was typically 1.5 times the value inferred from experiment.", "The remaining notes are on the crystal's structure and ground state.", "r²SCAN puts the magnetic metals Cr, Fe and Co too low in energy beside many of their compounds, so one that has been made can seem unstable, most of all where that element is among its competing phases."], "caution": "Some of these results are doubtful; see the notes after them.", "structure": {"cell": {"a": 5.08, "c": 11.064}, "sites": [["Sc", "6c", 0, 0, 0.3719], ["V", "3a", 0, 0, 0], ["Co", "9d", 0.5, 0, 0.5]], "relaxed_in": "r²SCAN", "starting_structure": "a calculated one, made by putting other elements into a structure from the Materials Project or the Crystallography Open Database and relaxing it with the learned potential PET-OMat"}, "values": {"resistivity_300K_microohm_cm": 17, "resistivity_by_axis_300K_microohm_cm": {"a": 20, "c": 14}, "resistivity_rise_300K_percent_per_K": 0.39, "resistivity_77K_microohm_cm": 1.8, "resistivity_of_8nm_wire_along_best_of_three_axes_300K_microohm_cm": 25, "current_weighted_mean_free_path_300K_nm": 6.3, "drude_lifetime_300K_fs": 15, "electronic_thermal_conductivity_by_wiedemann_franz_300K_W_per_m_K": 42, "plasma_energy_eV": 4.3, "plasma_energy_by_axis_eV": {"a": 4.1, "c": 4.8}, "root_mean_square_fermi_speed_1e6_m_per_s": 0.38, "states_of_both_spins_at_fermi_level_per_eV_per_atom": 0.68, "electron_phonon_coupling_lambda": 0.3, "transport_electron_phonon_coupling": 0.3, "phonon_energy_below_which_half_of_the_transport_coupling_lies_meV": 25, "phonon_energy_below_which_half_of_the_resistivity_at_77K_lies_meV": 21}, "ground_state": {"method": "r²SCAN", "program": "dft", "energy_above_hull_meV_per_atom": 43, "magnetic_order": "none"}, "notes_on_the_results": {"notes": ["In μΩ cm, the resistivity is 1207 times the transport coupling, λ_tr, over the square of the plasma energy in eV, times 0.92 for how fully 300 K excites the phonons, and times 0.99 for the rest: the current favours the states that scatter least, and the bands change within kT of the Fermi level. The rise with temperature and the value at 77 K are by Ziman's formula, which at 77 K lay 10 to 80% above the full Boltzmann equation in our tests.", "The wire is a square one along c, the best of three directions at right angles, whose walls scatter every electron diffusely. Wires in other directions may differ: in our two tests on cubic metals, they gave up to 7% more in NiAl, and about twice as much in ReO₃.", "The mean free path isn't scaled to the converged plasma energy, and its convergence with the mesh for the Fermi surface wasn't checked. With an eighth of the points on the mesh for the Fermi surface, the resistivity comes out within 1%, and the wire's differs by under 1%. The full mesh's density of states is within 3% of the converged one. The phonons' own mesh wasn't refined. At q = (0, 0, 1.5) and q = (0.5, 0, 0.5) in the reciprocal axes of the cell that is given, where a distortion would double the primitive cell, the phonons are merely interpolated, so an instability there could be missed."]}, "run_times": {"this_property": ["r²SCAN single point, 2 runs (6 atoms): 2 s (5×5×5 k-mesh) and 7 s (11×11×11 k-mesh) on 4 vCPUs (AMD EPYC 9R45).", "r²SCAN relaxation (6 atoms, 8×8×8 k-mesh, 4 steps): 8 s on 4 vCPUs (AMD EPYC 9R45).", "r²SCAN DFPT electron–phonon coupling with its ground state, Boltzmann resistivity and Eliashberg equations (6 atoms, 432 k-points, 16-point q-mesh, 8,192-point fine k- and q-mesh): 19 min on 60 vCPUs (Intel Xeon).", "Together these used 19 vCPU-hours."]}}